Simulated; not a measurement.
{"formula": "PuMgRuRh", "space_group": "F-43m", "property": "relaxed structure and formation energy", "method": {"name": "r²SCAN", "program": "dft", "known_error": "On compounds of Pa to Cm in our tests, with or without rVV10, it missed over 50 measured formation enthalpies by 0.07 to 0.08 eV per atom and 147 volumes by 2.2% on average."}, "notes": ["A learned potential took the relaxation's first steps, and DFT finished it. No distortion of lower symmetry was looked for, except any that an order of spins or orbitals brings, so the crystal may be unstable against one.", "The values with spin–orbit coupling rest on a further run, with no atom moved and the spins started along c. All the others leave it out. With Pa to Cm we haven't tested the coupling's effect on the formation energy against measurement, and it can differ much between functionals and between programs.", "The hull is built from a list of measured and predicted phases of these elements, in the same method. Most of those were relaxed by a learned potential and then loosely by DFT, which in a few left the potential's cell as it was.", "In our tests the cohesive energies of 22 transition metals missed by 0.4 eV per atom on average, and a compound carries its elements' errors in proportion.", "In our tests the cohesive energies of Th to Cm missed by up to 1 eV per atom.", "The density takes Pu's mass number as 244.", "The states at the Fermi level are averaged over about 0.1 eV.", "Our list of phases has no other structure of this formula, so none was compared.", "A partly filled 5f shell has several states in r²SCAN, and a calculation can end in one that is up to 0.1 eV per atom above the lowest, with another gap and another ranking of the magnetic orders. In our tests, r²SCAN's volumes for metals with moments on plutonium ran from 6% too small to 10% too large.", "The moments on plutonium are the spins alone, without the orbital moment, which opposes the spin and is usually as large or larger. The real moments on plutonium, and their order, may be quite different, and in many such metals they vanish. With five 5f electrons plutonium's real moment is about 1 μB at most, and with six it is zero, so a larger spin here doesn't mean a larger real moment.", "Plutonium has no stable isotope, so this crystal is radioactive.", "DFT can miss strong correlation in the 5f bands of plutonium, so the real states at the Fermi level may be quite different.", "r²SCAN can give a metal moments that are too large, or that the real one lacks, and can choose the wrong order."], "values": {"formation_energy_eV_per_atom": -0.364, "energy_above_hull_meV_per_atom": 49, "cohesive_energy_eV_per_atom": 4.54, "band_gap_eV": 0.0, "states_at_fermi_level_per_eV_per_atom": 1.29, "unenhanced_sommerfeld_coefficient_mJ_per_K2_per_mol_of_atoms": 3.04, "density_g_per_cm3": 11.39, "volume_Å3_per_atom": 17.22, "magnetic_order": "ferromagnetic", "kind_of_order_is_decided_in_this_method": true, "net_moment_μB_per_formula_unit": 4.21, "formation_energy_with_spin_orbit_eV_per_atom": -0.413, "band_gap_with_spin_orbit_eV": 0.0, "states_at_fermi_level_with_spin_orbit_per_eV_per_atom": 1.24, "dimensions_of_bonding": 3, "is_polar": false, "nearest_neighbours_Å": {"Mg–Ru": 2.82, "Pu–Rh": 2.82, "Pu–Ru": 2.82}, "neighbours": {"Pu": "4 Ru at 2.82 Å, 4 Rh at 2.82 Å and 6 Mg at 3.25 Å", "Mg": "4 Ru at 2.82 Å, 4 Rh at 2.82 Å and 6 Pu at 3.25 Å", "Ru": "4 Pu at 2.82 Å, 4 Mg at 2.82 Å and 6 Rh at 3.25 Å", "Rh": "4 Pu at 2.82 Å, 4 Mg at 2.82 Å and 6 Ru at 3.25 Å"}, "lowest_mixture_of_other_formulas": [{"formula": "PuRu2", "space_group": "P6_3/mmc", "share_of_atoms": 0.375, "formation_energy_eV_per_atom": -0.218, "structure_is_by_analogy": true}, {"formula": "Mg2Rh", "space_group": "I4/mmm", "share_of_atoms": 0.239, "formation_energy_eV_per_atom": -0.429, "structure_is_from": "the Materials Project"}, {"formula": "PuMg2Rh3", "space_group": "P-3m1", "share_of_atoms": 0.204, "formation_energy_eV_per_atom": -0.605, "structure_is_by_analogy": true}, {"formula": "Pu4MgRh3", "space_group": "I4/mcm", "share_of_atoms": 0.182, "formation_energy_eV_per_atom": -0.582, "structure_is_from": "Alexandria"}], "energy_above_that_mixture_meV_per_atom": 49}, "structure": {"cell": {"a": 6.507}, "sites": [["Pu", "4a", 0, 0, 0], ["Mg", "4b", 0.5, 0.5, 0.5], ["Ru", "4c", 0.25, 0.25, 0.25], ["Rh", "4d", 0.75, 0.75, 0.75]], "relaxed_in": "r²SCAN", "before_relaxation": {"source": "a calculated one from the Alexandria database", "space_group": "F-43m", "cell": {"a": 6.52}, "sites": [["Pu", "4a", 0, 0, 0], ["Mg", "4b", 0.5, 0.5, 0.5], ["Ru", "4c", 0.25, 0.25, 0.25], ["Rh", "4d", 0.75, 0.75, 0.75]]}}, "notes_on_the_results": {"notes": ["The formation energy is relative to distorted δ-Pu (not its usual form, antiferromagnetic in r²SCAN, unlike the real metal), hcp Mg, hcp Ru and fcc Rh.", "The PuRu₂ in the mixture lies 15 meV per atom below a measured form, which is in space group Fd-3m (COD 1522327)."]}, "run_times": {"relaxation_and_ground_state": ["The learned potential PET-OMat, first guess at the structure, which DFT may not use (4 atoms): 11 s on 4 vCPUs (AMD EPYC).", "r²SCAN single point, 7 runs (spin-polarised): from 15 s (4 atoms, 5×5×5 k-mesh) to 3.3 min (16 atoms, 128 k-points, light settings) on 4 vCPUs (Intel Xeon), summing to 8.6 min.", "r²SCAN single point, 2 runs (spin-polarised): 50 s (8 atoms, 864 k-points) and 2.2 min (16 atoms, 432 k-points) on 16 vCPUs (Intel Xeon).", "r²SCAN relaxation (4 atoms, 8×8×8 k-mesh, spin-polarised, 5 steps): 1.7 min on 4 vCPUs (Intel Xeon).", "r²SCAN relaxation, 3 runs (spin-polarised): from 65 s (8 atoms, 256 k-points, 7 steps) to 3.8 min (16 atoms, 128 k-points, 9 steps) on 16 vCPUs (Intel Xeon), summing to 6.1 min.", "r²SCAN single point with band energies (4 atoms, 15×15×15 k-mesh, bands at 108 k-points, spin-polarised): 2.0 min on 4 vCPUs (Intel Xeon).", "r²SCAN single point with density of states (4 atoms, 2,000 k-points, spin-polarised): 69 s on 4 vCPUs (Intel Xeon).", "r²SCAN+SOC single point with density of states (4 atoms, 2,000 k-points): 2.6 min on 16 vCPUs (Intel Xeon).", "Together these used 4.0 vCPU-hours."]}}